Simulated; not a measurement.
{"subject": "A step of wet etching: the In–N bond of InF₂(H₂O)–NHIn(OH)₂(H₂O), attacked in water by water, with 3 further water molecules", "context": "The cluster is a free molecule that stands for one site of InN, with no lattice to hold it. A metal starts with at most four neighbours here, fewer than it has in many solids, and so may react far more easily than its film. Its levels include its uptake of water, which is taken to be fast, so they aren't like for like with a nonmetal's. It can take up only the case's own few waters, which it shares with any second metal, so it may still have too few. The etchant is met in rinses and every aqueous bath. Clusters and etchants are crossed systematically, so this needn't be a workable etch, and one step's rate isn't a film's etch rate.", "cluster_smiles": "[OH][In]([OH])(<-[OH2])[NH:2][In:1](<-[OH2])([F])[F]", "etchant_smiles": "[OH2:3]", "numbered_atoms": "1 is the centre, 2 leaves it, and 3 or an atom like it attacks. Protons on N, O, S and halogens are free to move, so the names are of the starting forms.", "total_charge": 0, "method": {"search": "A learned potential (OrbMol-v2), with a correction for the solvent that we fitted to DFT, searched at random for the complexes, intermediates and saddles, with protons passing directly or by way of the other molecules. It kept only paths on which the named etchant breaks the named bond, though a water may bind the centre too, and which leave the cluster's other bonds whole. So an attack by another of the molecules, on another bond or on a capping group may be faster. It also left out structures with a further bridge to a metal, which can be much lower. Most of that search ran on a quicker network that we taught to copy the potential, which then refined the lowest. A second search tried more of the waters on each metal, and other ways of sharing them and their protons, at the minima and saddles of the likelier paths, and a third did so again at those that then seemed to decide the barrier. DFT converged those that seemed clearly lower, and ωB97M-V chose among them. B3LYP-D4 binds each of a metal's ligands about 10 kJ/mol more weakly than ωB97M-V. That, and its liking for H₃O⁺, were then allowed for in choosing those forms, the paths and the side wells. All structures are closed shells, so no path by way of radicals, or of the solid's own electrons and holes, was searched.", "structures_and_vibrations": "B3LYP-D4 in PySCF, in a C-PCM continuum of water with SMD's radii (but at least 2 Å for metals), then converged the lowest candidates, followed each saddle downhill to both its ends by relaxations in short steps, and gave the vibrations, by differences of its forces. Its basis is def2-SVP on H to F, and def2-TZVP on heavier atoms without the main groups' f functions, with diffuse functions on N, chalcogens and halogens. Every structure, vibration and energy here is from DFT or beyond. ", "energies": "Final energies are single points by PySCF, in the def2-TZVPD basis with density fitting, in SMD's continuum of water at 25 °C, with SMD18's radii for Br and I and at least 2 Å for each metal. Elements past Kr have def2's scalar-relativistic core potentials, and there is no other relativity, no spin–orbit coupling and no counterpoise correction. The second continuum is C-PCM, with 1.2 times the van der Waals radii (1.32 Å for H, and at least 2.4 Å for metals) and no surface tensions. The values in a vacuum are on the same structures. There most ions with two or more negative charges don't bind their last electrons, which only the basis holds in. CCSD(T) is a composite estimate of its basis limit in a vacuum, with ωB97M-V's solvation energy added: Hartree–Fock in quadruple zeta, MP2's correlation extrapolated from triple and quadruple zeta (both by PySCF), and Psi4's DLPNO-CCSD(T) less its local MP2 in triple zeta, with its normal cut-offs, but for a tight one on pairs and looser ones on triples. The bases are jun-cc-pV(n+d)Z for H, B to F and Al to Cl, cc-pwCVnZ for the d block, and aug-cc-pwCVnZ less its highest diffuse shell for the heavier p block, with core potentials from Cu on. The d block's outer cores and the heavier p block's d shells are correlated, and other cores are frozen. On 14 small reactions of ours, the local approximation was 0.014 eV (0.6% of their mean size) from canonical CCSD(T) on average, and at most 0.04 eV (3%), and bound every complex a little too weakly.", "charges_and_bond_orders": "Charges, Wiberg's bond orders (both in intrinsic atomic orbitals) and frontier levels are ωB97M-V's in SMD. Atoms are numbered by their lines in that point's own structure, and angles are in degrees.", "free_energies": "A free energy adds to each method's energy the zero-point and thermal terms of a rigid rotor and harmonic oscillator, with Grimme's free-rotor entropy for soft modes, at 1 mol/L. Each state is the lowest arrangement that was found for it, with no symmetry number or entropy of conformers, so values are for one bond. Changes of conformer and of hydrogen bonds, the moves of protons away from an intermediate's centre or within the reactants' and products' complexes, and a metal's uptake of water are all taken to be fast.", "barriers_and_rates": "The barrier is the largest rise in free energy along the path, from the separate reactants, their complex, or any intermediate that is reached before that rise's top. B3LYP-D4, with estimated thermal terms, judges which minima off the path are so reached. But where such a minimum seemed deep enough to raise the barrier, and its way in lay within about 30 kJ/mol of that top, ωB97M-V at 25 °C settles it for all methods. Every method's barrier is along the path that is lowest by ωB97M-V, which needn't be its own lowest. Rates are Eyring's, with no tunnelling or recrossing. The continuum is that of pure water at 25 °C at every temperature, which is a rough stand-in for a hot or concentrated bath, and its own entropy is counted in the energy. Bringing molecules together costs a gas's entropy here, so a barrier from the separate reactants probably grows too fast with temperature, by roughly 15 kJ/mol in 100 K, and these rates give no reliable activation energy."}, "known_errors": "These calculations missed their check against measurements, in every method. On 31 measured rates of molecules in water, ωB97M-V's barriers are 13 kJ/mol (17%) off on average, which is over a hundredfold in rate. It orders 49 of 53 clearly different pairs of molecules' rates rightly, but its differences are about as far off as the measured ones are large. Against 19 etch rates of Si, Ge and their compounds, each taken as one site's barrier, it's 27 kJ/mol (30%) off, and orders only 16 of 21 clear pairs rightly, so it doesn't predict selectivities. Its 22 activation energies are 30 kJ/mol (51%) too low on average. No molecule tested an oxidation, fluoride's attack on Si, or any bond of Si or Ge but Si–O, and nothing tested HfO₂, ZrO₂, a low-k film or any III–V compound but AlN. For metals, ωB97M-V's barriers are 15 kJ/mol (29%) too low on average for eight exchanges on dissolved Al and Ga. Against nine etch rates of metals' oxides they are 44 (54%) too low, and order only 8 of 14 clear pairs rightly. In our own tests, three new searches in place of the one, with an earlier and less thorough way of following them up, moved 102 barriers by 4 kJ/mol (6%) on average, 13 of them by over 10, and by at most 26. Converging and vibrating the structures again in a triple-zeta basis on every atom moved 21 smaller cases' barriers by 1.2 kJ/mol (1.4%) on average, and by at most 4. The forces leave out the grid's response. Adding it, on a finer grid, moved 34 structures' free energies by 0.3 kJ/mol on average (0.4% of a typical barrier), and by at most 3.", "separate_reactants": {"about": "The zero of every level is the cluster alone at 1 mol/L, and the etchant together with its waters at 13.8 mol/L, which is pure water's 55.3 shared among such clusters, each in the continuum. The cluster's form has NH₂(In)(In) and OH(In) in place of the named form's NH(In)(In) and OH₂(In), since none was found that is clearly lower by ωB97M-V. Its metal has taken up no more water there, so the other levels include any that it then binds.", "cluster": {"centre": "In6", "centre's_charge": 1.72, "centre's_neighbours": [{"atoms": "In6–N5", "group": "NH₂(In), which leaves", "length_ang": 2.15, "bond_order": 0.51, "charge": -1.01, "hydrogen_bonds_accepted": 0}, {"atoms": "In6–O7", "group": "OH", "length_ang": 2.069, "bond_order": 0.52, "charge": -0.91, "hydrogen_bonds_accepted": 1, "angle_from_the_leaving_atom": 108}, {"atoms": "In6–F8", "group": "F", "length_ang": 2.031, "bond_order": 0.48, "charge": -0.7, "hydrogen_bonds_accepted": 0, "angle_from_the_leaving_atom": 112}, {"atoms": "In6–F9", "group": "F", "length_ang": 2.032, "bond_order": 0.48, "charge": -0.7, "hydrogen_bonds_accepted": 0, "angle_from_the_leaving_atom": 111}], "highest_filled_eV": -10.791, "lowest_empty_eV": -0.163, "imaginary_modes_counted_as_real_per_cm": ["11i"]}, "etchant_with_its_waters": {"molecules": "4 H₂O", "highest_filled_eV": -11.552}}, "mechanism": "hydrolysis, in which the metal's uptake of water isn't counted as a step of its own", "lowest_path_found": [{"point": "the reactants' complex", "molecules": "In₂H₁₃NO₇F₂ + H₂O", "free_energy_at_25_C_kJ_per_mol": {"ωB97M-V": -56.1, "PBE0-D3(BJ)": -41.8, "r²SCAN-D4": -69.4, "LC-ωPBE-D3(BJ)": -47.1, "ωB97M-V in C-PCM": -79.6}, "energy_without_thermal_terms_by_ωB97M-V_kJ_per_mol": -117.8, "centre": "In6", "centre's_charge": 1.59, "centre's_neighbours": [{"atoms": "In6–N5", "group": "NH₂(In), which leaves", "length_ang": 2.213, "bond_order": 0.42, "charge": -1.01, "hydrogen_bonds_accepted": 0}, {"atoms": "In6–O7", "group": "OH₂", "length_ang": 2.267, "bond_order": 0.28, "charge": -0.76, "hydrogen_bonds_accepted": 0, "angle_from_the_leaving_atom": 100}, {"atoms": "In6–F8", "group": "F", "length_ang": 2.128, "bond_order": 0.36, "charge": -0.69, "hydrogen_bonds_accepted": 1, "angle_from_the_leaving_atom": 88}, {"atoms": "In6–F9", "group": "F", "length_ang": 2.078, "bond_order": 0.43, "charge": -0.73, "hydrogen_bonds_accepted": 0, "angle_from_the_leaving_atom": 170}, {"atoms": "In6–O12", "group": "OH₂", "length_ang": 2.345, "bond_order": 0.23, "charge": -0.72, "hydrogen_bonds_accepted": 0, "angle_from_the_leaving_atom": 87}, {"atoms": "In6–O13", "group": "OH", "length_ang": 2.138, "bond_order": 0.44, "charge": -0.94, "hydrogen_bonds_accepted": 1, "angle_from_the_leaving_atom": 88}]}, {"point": "saddle 1", "what": "Between the two ends of its descents, In6–N5 breaks and H26 moves from O12 to N5.", "unstable_mode_per_cm": "138i", "that_mode_mostly_changes": ["N5–In6", "N5–H26"], "free_energy_at_25_C_kJ_per_mol": {"ωB97M-V": 12.5, "PBE0-D3(BJ)": 20.7, "r²SCAN-D4": -6.4, "LC-ωPBE-D3(BJ)": 22.6, "ωB97M-V in C-PCM": -9.0}, "energy_without_thermal_terms_by_ωB97M-V_kJ_per_mol": -50.2, "centre": "In6", "centre's_charge": 1.65, "centre's_neighbours": [{"atoms": "In6–N5", "group": "NH₂(In), which leaves", "length_ang": 2.995, "bond_order": 0.11, "charge": -1.02, "hydrogen_bonds_accepted": 1}, {"atoms": "In6–O7", "group": "OH₂", "length_ang": 2.204, "bond_order": 0.33, "charge": -0.77, "hydrogen_bonds_accepted": 0, "angle_from_the_leaving_atom": 102}, {"atoms": "In6–F8", "group": "F", "length_ang": 2.049, "bond_order": 0.46, "charge": -0.71, "hydrogen_bonds_accepted": 0, "angle_from_the_leaving_atom": 157}, {"atoms": "In6–F9", "group": "F", "length_ang": 2.069, "bond_order": 0.41, "charge": -0.66, "hydrogen_bonds_accepted": 1, "angle_from_the_leaving_atom": 76}, {"atoms": "In6–O12", "group": "OH₂", "length_ang": 2.259, "bond_order": 0.28, "charge": -0.74, "hydrogen_bonds_accepted": 0, "angle_from_the_leaving_atom": 60}, {"atoms": "In6–O13", "group": "OH", "length_ang": 2.08, "bond_order": 0.51, "charge": -0.92, "hydrogen_bonds_accepted": 1, "angle_from_the_leaving_atom": 82}], "other_changing_bonds": [{"atoms": "N5–H26", "length_ang": 1.738, "bond_order": 0.13}]}, {"point": "the products' complex", "molecules": "InH₇O₄F₂ + InH₈NO₄", "free_energy_at_25_C_kJ_per_mol": {"ωB97M-V": -60.9, "PBE0-D3(BJ)": -45.4, "r²SCAN-D4": -77.5, "LC-ωPBE-D3(BJ)": -54.3, "ωB97M-V in C-PCM": -91.7}, "energy_without_thermal_terms_by_ωB97M-V_kJ_per_mol": -118.1, "centre": "In6", "centre's_charge": 1.63, "centre's_neighbours": [{"atoms": "In6–N5", "group": "NH₃(In), which leaves", "length_ang": 5.983, "bond_order": 0, "charge": -0.81, "hydrogen_bonds_accepted": 0}, {"atoms": "In6–O3", "group": "OH₂", "length_ang": 2.331, "bond_order": 0.24, "charge": -0.72, "hydrogen_bonds_accepted": 0}, {"atoms": "In6–O7", "group": "OH₂", "length_ang": 2.232, "bond_order": 0.3, "charge": -0.76, "hydrogen_bonds_accepted": 0}, {"atoms": "In6–F8", "group": "F", "length_ang": 2.081, "bond_order": 0.42, "charge": -0.74, "hydrogen_bonds_accepted": 0}, {"atoms": "In6–F9", "group": "F", "length_ang": 2.078, "bond_order": 0.42, "charge": -0.73, "hydrogen_bonds_accepted": 0}, {"atoms": "In6–O12", "group": "OH₂", "length_ang": 2.223, "bond_order": 0.3, "charge": -0.77, "hydrogen_bonds_accepted": 0}, {"atoms": "In6–O13", "group": "OH", "length_ang": 2.109, "bond_order": 0.47, "charge": -0.92, "hydrogen_bonds_accepted": 1}]}], "barrier": {"at_25_C_kJ_per_mol": {"ωB97M-V": 68.7, "PBE0-D3(BJ)": 62.5, "r²SCAN-D4": 62.9, "LC-ωPBE-D3(BJ)": 69.6, "ωB97M-V in C-PCM": 70.6}, "range_over_the_methods_kJ_per_mol": 8.1, "that_range_as_percent_of_ωB97M-V's_barrier": 12, "by_ωB97M-V_it_runs": "from the reactants' complex to saddle 1", "its_parts_by_ωB97M-V_kJ_per_mol": {"energy_in_a_vacuum": 45.8, "the_continuum": 21.8, "zero_point_energy": -1.4, "thermal_enthalpy": -3.3, "minus_T_times_entropy": 5.7}, "the_same_rise_by_the_structures'_B3LYP-D4_kJ_per_mol": 66.9}, "rates": [{"celsius": 25, "barrier_by_ωB97M-V_kJ_per_mol": 68.7, "log10_of_the_rate_per_second_in_pure_water": {"ωB97M-V": 0.8, "PBE0-D3(BJ)": 1.8, "r²SCAN-D4": 1.8, "LC-ωPBE-D3(BJ)": 0.6, "ωB97M-V in C-PCM": 0.4}}, {"celsius": 80, "barrier_by_ωB97M-V_kJ_per_mol": 69.7, "log10_of_the_rate_per_second_in_pure_water": {"ωB97M-V": 2.6, "PBE0-D3(BJ)": 3.5, "r²SCAN-D4": 3.4, "LC-ωPBE-D3(BJ)": 2.4, "ωB97M-V in C-PCM": 2.3}}, {"celsius": 160, "barrier_by_ωB97M-V_kJ_per_mol": 71.3, "log10_of_the_rate_per_second_in_pure_water": {"ωB97M-V": 4.4, "PBE0-D3(BJ)": 5.1, "r²SCAN-D4": 5.0, "LC-ωPBE-D3(BJ)": 4.2, "ωB97M-V in C-PCM": 4.1}}], "net_reaction": {"about": "That bond's reaction with the neutral reagent, between separate molecules in the continuum with no explicit water, each at 1 mol/L but for water, which is pure. The form of [OH][In]([OH])(<-[OH2])[NH][In](<-[OH2])([F])[F] that is used has NH₂(In)(In) and OH(In) in place of the named form's NH(In)(In) and OH₂(In), since none was found that is clearly lower by ωB97M-V. The form of [NH2][In]([OH])([OH])<-[OH2] that is used has NH₃(In) and OH(In) in place of the named form's NH₂(In) and OH₂(In), since none was found that is clearly lower by ωB97M-V. Against eight measured equilibria, ωB97M-V's net reactions are 28 kJ/mol (109%) too favourable for the four in which HF replaces a borate's OH, and 6 (47%) off on average for the rest.", "smiles": "O + [OH][In]([OH])(<-[OH2])[NH][In](<-[OH2])([F])[F] >> [NH2][In]([OH])([OH])<-[OH2] + [OH][In](<-[OH2])([F])[F]", "free_energy_at_25_C_kJ_per_mol": {"ωB97M-V": 11.2, "PBE0-D3(BJ)": 18.1, "r²SCAN-D4": 12.3, "LC-ωPBE-D3(BJ)": 14.4, "CCSD(T)": 10.3, "ωB97M-V in C-PCM": 14.7}, "energy_without_thermal_terms_by_ωB97M-V_kJ_per_mol": 38.4}, "starts_in_the_search": 11610, "series": ["MF₂(H₂O)–NHM(OH)₂(H₂O), in which what changes is the element M", "InF₂(H₂O)–NHIn(OH)₂(H₂O) with each etchant"], "structures_ang": {"the separate cluster": ["O 0.804 2.927 0.760", "In -0.358 1.436 -0.021", "O -2.125 1.765 -0.997", "O 0.964 0.552 -1.537", "N -0.626 -0.215 1.356", "In 0.046 -2.155 0.717", "O 1.174 -1.918 -1.001", "F -1.500 -3.438 0.417", "F 1.169 -3.042 2.159", "H 0.488 3.785 0.436", "H -2.077 2.602 -1.483", "H -1.624 -0.281 1.587", "H 1.851 0.950 -1.537", "H -0.151 0.016 2.237", "H 0.877 -2.516 -1.705", "H 1.088 -0.467 -1.388"], "the reactants' complex": ["O 0.126 -3.810 0.929", "In 0.128 -1.904 0.160", "O 2.338 -1.456 0.554", "O 0.496 -1.575 -1.877", "N -0.283 -0.073 1.216", "In 0.439 1.749 0.190", "O 0.557 0.984 -1.941", "F -1.593 2.227 -0.224", "F 0.999 3.635 -0.482", "O -2.101 -2.144 -0.390", "O -2.984 0.231 -1.172", "O 0.234 2.861 2.244", "O 2.440 1.087 0.552", "H 0.986 -3.988 1.338", "H 2.923 -1.837 -0.119", "H 0.511 -0.044 -1.983", "H -0.233 -1.922 -2.413", "H 0.160 -0.117 2.139", "H -0.174 1.310 -2.488", "H -1.288 0.009 1.391", "H -2.465 -1.254 -0.679", "H -2.656 -2.435 0.352", "H -2.448 0.996 -0.825", "H -2.946 0.309 -2.137", "H 0.629 2.379 2.990", "H 0.678 3.726 2.237", "H 3.062 1.480 -0.077", "H 2.468 -0.426 0.512"], "saddle 1": ["O 0.735 -3.711 0.131", "In 0.221 -1.712 -0.007", "O 2.422 -1.207 -0.407", "O -0.202 -1.077 -1.970", "N 0.224 -0.293 1.579", "In 0.664 2.140 -0.111", "O 0.268 1.369 -2.137", "F 0.821 4.140 -0.528", "F -1.392 2.074 0.117", "O -2.057 -2.168 0.168", "O -3.219 0.199 -0.060", "O 0.813 2.282 2.139", "O 2.590 1.362 -0.218", "H -0.071 -4.246 0.176", "H 2.739 -1.482 -1.281", "H 0.053 0.333 -2.106", "H -1.125 -1.262 -2.203", "H 0.891 -0.671 2.260", "H 1.042 1.467 -2.715", "H -0.692 -0.370 2.031", "H -2.543 -1.293 0.098", "H -2.301 -2.543 1.029", "H -3.636 0.306 -0.928", "H -2.517 0.900 -0.019", "H 0.080 2.770 2.552", "H 0.568 1.302 2.179", "H 3.079 1.584 0.590", "H 2.543 -0.194 -0.359"], "the products' complex": ["O -1.455 -0.150 1.569", "In 0.381 0.775 2.019", "O -0.162 -2.266 -3.245", "O -0.313 2.483 0.689", "N 0.920 -1.074 3.271", "In -0.807 -0.195 -2.390", "O -0.987 -1.454 -0.555", "F -0.265 0.565 -4.250", "F -2.714 -0.758 -2.990", "O 1.913 0.442 0.620", "O 0.636 2.185 3.515", "O 1.328 -0.049 -1.786", "O -1.301 1.647 -1.489", "H -2.118 0.520 1.344", "H -0.303 -2.336 -4.204", "H -1.659 -2.147 -0.650", "H 0.391 3.112 0.466", "H 0.263 -1.201 4.045", "H -1.220 -0.927 0.309", "H 1.858 -1.015 3.677", "H 1.816 0.599 -2.316", "H 2.536 -0.235 0.924", "H 1.003 1.764 4.307", "H -0.706 2.147 -0.209", "H 0.889 -1.927 2.705", "H 1.551 0.156 -0.789", "H -2.261 1.770 -1.470", "H 0.787 -2.430 -3.116"]}, "run_times": ["search by a learned potential (OrbMol-v2) plus a model of solvation (28 atoms): 661 s on 32 vCPUs (AMD EPYC).", "convergence of saddles, with the descents to their ends, by B3LYP-D4 in C-PCM water, in PySCF (28 atoms): 1,028 s on 16 vCPUs (AMD EPYC).", "relaxation of the lowest candidates by B3LYP-D4 in C-PCM water, in PySCF, 3 runs (28 atoms): 74 to 537 s each on 16 vCPUs (AMD EPYC).", "search by a learned potential (OrbMol-v2) plus a model of solvation, 10 runs (11 to 28 atoms): 42 to 939 s each on 16 vCPUs (AMD EPYC, Intel Xeon).", "vibrations by B3LYP-D4 in C-PCM water, in PySCF, 3 runs (28 atoms): 627 to 996 s each on 32 vCPUs (AMD EPYC).", "def2-TZVPD single points in PySCF, in four functionals in SMD water, and in ωB97M-V also in C-PCM and a vacuum, 4 runs (28 atoms): 846 to 1,037 s each on 8 vCPUs (AMD EPYC, Intel Xeon).", "relaxation of the lowest candidates by B3LYP-D4 in C-PCM water, in PySCF (16 atoms): 458 s on 8 vCPUs (AMD EPYC).", "vibrations by B3LYP-D4 in C-PCM water, in PySCF (16 atoms): 270 s on 16 vCPUs (AMD EPYC).", "relaxation of the lowest candidates by B3LYP-D4 in C-PCM water, in PySCF, 5 runs (3 to 12 atoms): 17 to 149 s each on 4 vCPUs (AMD EPYC, Intel Xeon).", "vibrations by B3LYP-D4 in C-PCM water, in PySCF, 4 runs (3 to 12 atoms): 7 to 235 s each on 4 vCPUs (AMD EPYC, Intel Xeon).", "search by a learned potential (OrbMol-v2) plus a model of solvation, 2 runs (3 to 8 atoms): 10 to 187 s each on 4 vCPUs (AMD EPYC).", "def2-TZVPD single points in PySCF, in four functionals in SMD water, and in ωB97M-V also in C-PCM and a vacuum, 5 runs (3 to 16 atoms): 18 to 333 s each on 4 vCPUs (AMD EPYC, Intel Xeon)."]}